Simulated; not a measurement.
{"formula": "Hf3Zn3Al", "space_group": "Imm2", "property": "plasma frequency and Fermi velocity", "method": {"name": "r²SCAN", "program": "The DFT code and BoltzTraP2 26.3.1", "known_error": "In our tests on 28 metals, its plasma frequencies missed the measured ones by 13% in the median and were mostly too high, most of all in the magnets Fe and FeSn, at 1.7 and 2.6 times the measured."}, "notes": ["BoltzTraP2 interpolated the bands from 777 irreducible k-points. The sums over the Fermi surface are at 300 K, without spin–orbit coupling. The plasma frequency is Drude's, unscreened. All electrons are taken to have one mean free path λ, which isn't calculated. Correlations that make electrons heavier are left out."], "structure": {"cell": {"a": 3.221, "b": 4.179, "c": 18.361}, "sites": [["Hf", "2a", 0, 0, 0], ["Hf", "2a", 0, 0, 0.4035], ["Hf", "2b", 0, 0.5, 0.1988], ["Zn", "2a", 0, 0, 0.5599], ["Zn", "2a", 0, 0, 0.8425], ["Zn", "2b", 0, 0.5, 0.6326], ["Al", "2b", 0, 0.5, 0.768]], "relaxed_in": "r²SCAN", "starting_structure": "a calculated one from the Alexandria database"}, "values": {"plasma_frequency_eV": 3.82, "rms_fermi_velocity_1e5_m_per_s": 4.2, "resistivity_times_mean_free_path_1e-16_ohm_m2": 15.4, "lowest_plasma_frequency_eV": 2.08, "highest_plasma_frequency_eV": 5.42, "resistivity_times_mean_free_path_along_best_axis_1e-16_ohm_m2": 8.7, "resistivity_times_mean_free_path_along_worst_axis_1e-16_ohm_m2": 44.4}, "ground_state": {"method": "r²SCAN", "program": "dft", "energy_above_hull_meV_per_atom": 36, "magnetic_order": "none"}, "notes_on_the_results": {"notes": ["The plasma frequency is 5.42 eV along a, 3.18 along b and 2.08 along c, with a root mean square of 3.82. On their own k-mesh, these sums have 0.56 states per eV and atom at the Fermi level.", "The resistivity times λ is 8.70 × 10⁻¹⁶ Ω m² along a, 17.5 along b and 44.4 along c, with a harmonic mean of 15.4."]}, "run_times": {"this_property": ["r²SCAN single point with band energies (7 atoms, 400 k-points, bands at 120 k-points): 45 s on 4 vCPUs (AMD EPYC).", "r²SCAN single point with band energies, 4 runs (7 atoms, 400 k-points): from 16 s (bands at 282 k-points) to 30 s (bands at 320 k-points) on 16 vCPUs (AMD EPYC), summing to 88 s.", "BoltzTraP2, band interpolation and Boltzmann transport, 3 runs (7 atoms, 6 bands): from 4 s (120 irreducible k-points) to 6 s (777 irreducible k-points) on 4 vCPUs (Intel Xeon), summing to 14 s.", "Together these used 27 vCPU-minutes."]}}